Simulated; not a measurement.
{"formula": "Mg2As2O7", "space_group": "C2/m", "property": "refractive index and optical absorption", "method": {"name": "r²SCAN by independent particles, moved to HSE06's gap, without excitons, local fields, phonons or spin–orbit coupling", "program": "dft", "known_error": "In our tests on 54 crystals with direct gaps over 1.2 eV, it missed the refractive index measured below the gap by 3% on average, while Abbe numbers were about a quarter too high, and absorption near the edge was often only half the measured."}, "notes": ["The remaining notes are on the crystal's structure and ground state.", "The gap in r²SCAN is typically 20 to 30% too narrow, by our tests."], "structure": {"cell": {"a": 6.564, "b": 8.528, "c": 4.773, "beta": 103.41}, "sites": [["Mg", "4g", 0, 0.3109, 0], ["As", "4i", 0.2344, 0, 0.4014], ["O", "2c", 0, 0, 0.5], ["O", "4i", 0.4025, 0, 0.7255], ["O", "8j", 0.2338, 0.1639, 0.2093]], "relaxed_in": "r²SCAN", "starting_structure": "a measured one from the Crystallography Open Database"}, "values": {"refractive_index_at_long_wavelengths": 1.7, "electronic_permittivity": 2.9, "refractive_index_at_589_nm": 1.72, "refractive_index_at_589_nm_by_polarisation": {"nearly perpendicular to the bc plane": 1.71, "along b": 1.72, "at 8° from c": 1.73}, "birefringence_at_long_wavelengths": 0.017, "birefringence_at_589_nm": 0.018, "abbe_number": 56, "onset_of_direct_absorption_at_1_per_μm_eV": 5.58, "onset_above_band_gap_eV": 0.06, "onset_of_direct_absorption_at_10_per_μm_eV": 6.71, "direct_absorption_at_589_nm_per_μm": 0, "efficiency_of_an_ideal_solar_cell_0.5_μm_thick_by_direct_absorption_percent": 0.0}, "ground_state": {"method": "r²SCAN", "program": "dft", "energy_above_hull_meV_per_atom": 0, "magnetic_order": "none"}, "notes_on_the_results": {"notes": ["Every transition is moved up by 1.22 eV, which makes the least direct gap 5.52 eV, as in HSE06. That is also its band gap.", "The transition across r²SCAN's least direct gap, at Γ, is allowed: its Kane energy 2|p|²/m is 2.1 eV, as a mean over polarisations.", "Some polarisation reaches 1 per μm at 5.53 eV, and at 6.29 eV all of them do, a spread of 0.76 eV.", "Up to 13 eV, the mean ε₂, smoothed, has peaks of 2.0 at 9.4 eV, 3.7 at 11.4 eV and 3.7 at 12.3 eV.", "The onsets share the error of HSE06's gap. In our tests on crystals other than halides to which it gave 4 to 6 eV, HSE06 missed 14 measured band gaps by 0.4 eV on average, nearly always too narrow, and 28 edges of absorption by as much, either way."]}, "run_times": {"this_property": ["HSE06 single point with band energies (11 atoms, 48 k-points, bands at 1 k-point): 24 s on 16 vCPUs (AMD EPYC).", "r²SCAN single point with independent-particle optics, 2 runs (11 atoms, 144 k-points): 20 s (1 k-point for the optics, 19 empty bands) and 8.3 min (31 empty bands) on 4 vCPUs (Intel Xeon).", "Together these used 41 vCPU-minutes."]}}